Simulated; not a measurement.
{"material": "amorphous Ge₁₁Si₅Te₆₈Se₁₆", "nominal_atomic_percent": {"Ge": 11.0, "Se": 16.0, "Si": 5.0, "Te": 68.0}, "how_its_cells_were_made": "A learned potential (a NEP) cooled 6 melts of about 100 atoms (starting temperature 1200 K) at 0.7 K/ps, under 0.3 GPa, and another, PET-MAD, annealed them. VASP, in r²SCAN+rVV10 without spin, then relaxed each glass's atoms and volume at 0 K. The melts were cooled under a load, which was chosen to bring six trial glasses near their measured densities. So fast a quench leaves more disorder than a real glass has, and the composition may really crystallise or unmix.", "cell": "Number 3 of 6. One cell's values scatter about the glass's.", "atoms_in_the_cell": {"Ge": 11, "Se": 16, "Si": 5, "Te": 68}, "structure": {"method": "A learned potential's quench, last relaxed in r²SCAN+rVV10 by our DFT code.", "cubic_cell_side_angstrom": 15.057, "positions_angstrom": {"Ge": [[0.53, 1.19, 13.54], [0.25, 0.51, 0.87], [2.54, 2.66, 2.78], [0.24, 12.09, 14.84], [12.6, 11.71, 4.64], [8.28, 5.74, 3.88], [12.61, 9.65, 7.58], [2.99, 4.35, 5.89], [4.25, 10.55, 8.16], [3.33, 11.79, 6.21], [2.32, 7.95, 6.35]], "Se": [[4.85, 2.9, 3.15], [3.72, 8.23, 8.25], [1.31, 3.05, 4.81], [5.7, 9.38, 4.95], [12.74, 9.41, 5.21], [6.76, 5.66, 2.01], [6.61, 10.84, 8.42], [2.31, 0.39, 2.07], [13.98, 13.58, 1.1], [11.59, 9.69, 11.5], [12.25, 7.45, 8.42], [8.36, 11.68, 5.18], [0.18, 6.96, 6.78], [4.78, 12.99, 4.75], [3.36, 6.47, 4.79], [14.25, 11.56, 12.79]], "Si": [[7.74, 7.66, 1.41], [7.34, 10.05, 6.41], [12.24, 10.64, 13.43], [14.46, 7.15, 8.95], [6.34, 11.44, 4.1]], "Te": [[12.29, 6.86, 13.39], [2.77, 12.54, 14.54], [9.16, 14.0, 1.9], [6.16, 2.96, 14.97], [9.23, 13.7, 10.25], [10.85, 4.24, 11.04], [5.3, 3.16, 5.87], [6.88, 0.14, 2.92], [7.92, 1.13, 9.62], [9.11, 10.8, 11.86], [1.7, 7.75, 0.53], [9.73, 3.63, 3.38], [0.37, 10.03, 1.53], [5.15, 13.64, 10.45], [12.45, 9.02, 0.37], [4.26, 0.31, 8.14], [7.09, 5.82, 6.24], [12.58, 4.69, 0.18], [5.99, 7.2, 10.75], [11.78, 0.1, 12.75], [3.28, 11.64, 10.32], [14.36, 3.61, 7.49], [8.18, 1.18, 5.25], [5.32, 4.01, 8.8], [3.11, 6.33, 12.36], [1.53, 4.25, 0.9], [13.88, 2.34, 2.08], [13.4, 2.36, 12.66], [0.13, 8.96, 10.51], [5.55, 9.02, 1.34], [0.41, 6.43, 2.92], [2.59, 4.44, 8.48], [11.95, 14.09, 10.07], [12.74, 6.1, 2.55], [14.6, 1.22, 8.72], [8.85, 7.96, 14.27], [4.97, 0.78, 13.78], [3.04, 8.97, 13.1], [8.57, 7.78, 9.86], [14.76, 10.83, 8.45], [10.4, 10.93, 8.04], [7.01, 4.28, 12.73], [6.48, 12.12, 12.88], [1.95, 13.87, 6.98], [2.51, 2.88, 13.59], [1.75, 10.12, 4.95], [9.06, 2.44, 12.2], [11.5, 11.38, 2.28], [1.1, 14.47, 11.7], [6.65, 11.55, 1.58], [11.9, 0.58, 2.92], [0.1, 6.41, 12.67], [9.36, 8.08, 3.33], [11.66, 3.86, 5.39], [13.47, 0.24, 5.41], [14.94, 13.05, 4.74], [9.41, 4.73, 8.75], [11.52, 13.16, 6.63], [7.51, 14.56, 13.65], [6.06, 8.51, 13.38], [2.78, 11.45, 2.12], [14.48, 5.0, 10.29], [10.25, 1.11, 0.51], [10.32, 12.22, 13.99], [2.0, 1.56, 10.08], [8.89, 8.06, 6.91], [7.03, 14.58, 7.27], [10.33, 2.43, 7.37]]}}, "density": {"method": "The volume that VASP's r²SCAN+rVV10 gave after the learned potential's quench.", "known_error": "It was about 4% under the measured density in 32 chalcogenide glasses and films.", "g_per_cm3": 5.29}, "thermal_conductivity": {"method": "Calculated by the harmonic theory of Allen and Feldman, in r²SCAN+rVV10 without spin, by our plane-wave PAW DFT code. That relaxed the cell's atoms again at its volume, to 0.003 eV/Å, and found its force constants by perturbation theory, at 300 eV and Γ. They were interpolated to 4×4×4 wavevectors. The long-ranged forces of the Born charges are left out in this cell, where the filled and empty levels at that k-point, which may be a defect's, lie within 0.5 eV, and the levels there are smeared by 0.05 eV. A mode's diffusivity sums its couplings to the others by the heat flux, and we gave that sum's delta function a Gaussian's standard deviation of 0.29 meV, which is four spacings of the lower half of the modes. The modes have Bose–Einstein statistics, and the structure is frozen at every temperature. Anharmonicity, the long free paths of sound waves, any electrons' heat and a film's interfaces are left out.", "known_error": "It usually reads low, and it failed its check on changes. For about 35 chalcogenide glasses and films at room temperature, it gave a median of about 0.75 of the measured value, and 0.6 to 1.15 for eight in ten. Most bulk selenides read about 0.7, as did Ge₂Sb₂Te₅, the best-measured film, while one laboratory's films and two Te-rich glasses mostly read high. It followed the changes among bulk Ge–Ga–Se glasses, but among like tellurides it did worse than assuming none. Other temperatures are unchecked, and many such glasses soften or crystallise below 600 K.", "cautions": ["Some of these results are doubtful; see the notes after them."], "at_300_k_w_per_m_k": 0.133, "along_x_y_and_z_at_300_k_w_per_m_k": [0.13, 0.13, 0.14], "by_temperature_w_per_m_k": {"100 K": 0.127, "150 K": 0.131, "200 K": 0.132, "250 K": 0.133, "300 K": 0.133, "400 K": 0.134, "500 K": 0.134, "600 K": 0.134}, "notes_on_the_results": {"cautions": ["In this cell, some interpolated modes away from Γ are imaginary, and are left out."]}}, "run_times": ["r²SCAN+rVV10 relaxation, perturbation theory and Allen–Feldman sums in our DFT code (100 atoms): 3,026 s on 16 vCPUs (AMD EPYC)."]}